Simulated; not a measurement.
{"formula": "CeAc2CrO6", "space_group": "Fm-3m", "property": "plasma frequency and Fermi velocity", "method": {"name": "r²SCAN+U (U = 1 eV on Ce and 1 eV on Cr)", "program": "The DFT code and BoltzTraP2 26.3.1", "known_error": "In our tests on 28 metals, its plasma frequencies missed the measured ones by 13% in the median and were mostly too high, most of all in the magnets Fe and FeSn, at 1.7 and 2.6 times the measured."}, "notes": ["BoltzTraP2 interpolated the bands from 189 irreducible k-points. The sums over the Fermi surface are at 300 K, without spin–orbit coupling. The plasma frequency is Drude's, unscreened. All electrons are taken to have one mean free path λ, which isn't calculated. Correlations that make electrons heavier are left out.", "These figures depend on the U, and this method can leave a real Mott insulator metallic.", "These are the figures of the magnetic order that is given, and can change much with that order.", "Where Ce's 4f states lie at the Fermi level, their correlation can make the real velocity and plasma frequency far lower.", "The remaining notes are on the crystal's structure and ground state.", "r²SCAN+U can choose the wrong magnetic order, or give one to a crystal that really has none."], "caution": "Some of these results are doubtful; see the notes after them.", "structure": {"cell": {"a": 8.399}, "sites": [["Ce", "4a", 0, 0, 0], ["Cr", "4b", 0.5, 0.5, 0.5], ["Ac", "8c", 0.25, 0.25, 0.25], ["O", "24e", 0.2681, 0, 0]], "relaxed_in": "r²SCAN+U (U = 1 eV on Ce and 1 eV on Cr)", "starting_structure": "a calculated one from the Alexandria database"}, "values": {"plasma_frequency_eV": 0.76, "rms_fermi_velocity_1e5_m_per_s": 1.43, "resistivity_times_mean_free_path_1e-16_ohm_m2": 242}, "ground_state": {"method": "r²SCAN+U", "program": "dft", "energy_above_hull_meV_per_atom": 243, "magnetic_order": "antiferromagnetic"}, "notes_on_the_results": {"notes": ["On their own k-mesh, these sums have 0.16 states per eV and atom at the Fermi level.", "In this method it has few carriers, whose number rests on a slight overlap of the bands, so these figures are only rough.", "The remaining notes are on the crystal's structure and ground state.", "The crystal comes out as a metal with its U, which suits insulators: a U favours moments, and an order of charges or orbitals that would open a gap can be missed."]}, "run_times": {"this_property": ["r²SCAN+U single point with band energies, 5 runs (20 atoms, 432 k-points, spin-polarised): from 77 s (bands at 39 k-points) to 11 min (bands at 320 k-points) on 16 vCPUs (Intel Xeon), summing to 26 min.", "BoltzTraP2, band interpolation and Boltzmann transport, 3 runs (20 atoms, 6 bands): from 2 s (39 irreducible k-points) to 3 s (84 irreducible k-points) on 4 vCPUs (Intel Xeon), summing to 7 s.", "Together these used 7.0 vCPU-hours."]}}